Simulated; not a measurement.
{"formula": "Ca2NiIr4Ge3", "space_group": "P-4m2", "property": "Mössbauer parameters", "of": {"nucleus": "193Ir"}, "method": {"name": "r²SCAN", "program": "dft", "known_error": "These runs use the DFT code's usual PAW data, as the ground state did."}, "notes": ["The hyperfine field rests on the calculated magnetic order, leaves out its orbital and dipolar parts, which can be as large, and isn't given as a value. It has hardly been tested at this nucleus, and may be several times off.", "Spin–orbit coupling is left out, which can move the gradients at and beside Ir. In our tests it moved some heavy elements' by next to nothing, and Bi's in Bi₂Se₃ by over half.", "The gradients are those of the magnetic state, whose order, uneven filling of the orbitals or slight distortion can give a site a gradient or an asymmetry that the structure's symmetry forbids."], "caution": "The crystal's structure or ground state is in some doubt; see the notes after the results.", "values": {"sites": {"Ir1": {"isomer_shift_mm_per_s": -0.4, "quadrupole_splitting_mm_per_s": 3.31, "Vzz_1e21_V_per_m2": 21.5, "asymmetry": 0, "Vzz_axis": "along c", "contact_hyperfine_field_T": null}, "Ir2": {"isomer_shift_mm_per_s": -0.45, "quadrupole_splitting_mm_per_s": 3.07, "Vzz_1e21_V_per_m2": 19.9, "asymmetry": 0, "Vzz_axis": "along c", "contact_hyperfine_field_T": null}, "Ir3": {"isomer_shift_mm_per_s": 0.76, "quadrupole_splitting_mm_per_s": -2.32, "Vzz_1e21_V_per_m2": -14.9, "asymmetry": 0.28, "Vzz_axis": "along c (towards a neighbouring Ge)", "contact_hyperfine_field_T": null}}, "mean_isomer_shift_mm_per_s": 0.16}, "structure": {"cell": {"a": 4.148, "c": 10.151}, "sites": [["Ca", "2g", 0, 0.5, 0.2471], ["Ni", "1a", 0, 0, 0], ["Ir", "1c", 0.5, 0.5, 0.5], ["Ir", "1d", 0, 0, 0.5], ["Ir", "2g", 0, 0.5, 0.8708], ["Ge", "1b", 0.5, 0.5, 0], ["Ge", "2g", 0, 0.5, 0.6317]], "relaxed_in": "r²SCAN", "starting_structure": "a calculated one from the Alexandria database"}, "ground_state": {"method": "r²SCAN", "program": "dft", "energy_above_hull_meV_per_atom": 37, "magnetic_order": "ferromagnetic", "kind_of_order_is_decided_in_this_method": false}, "notes_on_the_results": {"notes": ["The parameters are for atoms at rest. Velocities are for the γ ray of 73 keV. The splitting has the sign of eQVzz, for the ground level's tabulated quadrupole moment Q of +751 mb (Stone, IAEA, INDC(NDS)-0833, 2021). A site's number counts its element's sites in the structure's order.", "At Ir1 the calculation gives a contact hyperfine field of +3.6 T, counted as positive along the crystal's net spin moment.", "At Ir2 the calculation gives a contact hyperfine field of +0.6 T, counted as positive along the crystal's net spin moment.", "At Ir3 the calculation gives a contact hyperfine field of −2.6 T, counted as positive along the crystal's net spin moment.", "By Löwdin's projections in the DFT code, Ir1's d orbitals hold 8.13 electrons, and dxy + dx²−y² − (dxz + dyz)/2 − dz² is −0.19, with z along the axis of Vzz; Ir2's d orbitals hold 8.14 electrons, and dxy + dx²−y² − (dxz + dyz)/2 − dz² is −0.22, with z along the axis of Vzz; Ir3's d orbitals hold 8.22 electrons, and dxy + dx²−y² − (dxz + dyz)/2 − dz² is +0.07, with z along the axis of Vzz. These counts move charge from anions to cations, so they compare only between sites with like neighbours, and to about 0.03 electron. A positive imbalance makes Vzz more positive, but uneven p orbitals, which aren't counted, often outweigh it.", "The isomer shift is against Ir metal, from the density at the nucleus by a straight line that is fitted to the measured shifts of 7 sites. So few sites make the known error itself unsure, and five of them are complex ions, which we calculated in salts of our own choice.", "The remaining notes are on the crystal's structure and ground state.", "The magnetic order is undecided, since the lowest states are too close to rank with confidence. DFT often gives a metal weak moments that the real one lacks, so this one's may not be real."]}, "run_times": {"this_property": ["r²SCAN single point with electric field gradients (10 atoms, 2,250 k-points, spin-polarised): 2.4 min on 16 vCPUs (Intel Xeon).", "r²SCAN single point with electric field gradients on a coarser k-mesh as a check (10 atoms, 1,024 k-points, spin-polarised): 3.2 min on 4 vCPUs (Intel Xeon).", "r²SCAN single point (10 atoms, 576 k-points, spin-polarised): 70 s on 16 vCPUs (AMD EPYC).", "Together these used 70 vCPU-minutes."]}}